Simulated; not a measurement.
{"formula": "TaWMo", "space_group": "I4mm", "property": "plasma frequency and Fermi velocity", "method": {"name": "r²SCAN", "program": "The DFT code and BoltzTraP2 26.3.1", "known_error": "In our tests on 28 metals, its plasma frequencies missed the measured ones by 13% in the median and were mostly too high, most of all in the magnets Fe and FeSn, at 1.7 and 2.6 times the measured."}, "notes": ["BoltzTraP2 interpolated the bands from 330 irreducible k-points. The sums over the Fermi surface are at 300 K, without spin–orbit coupling. The plasma frequency is Drude's, unscreened. All electrons are taken to have one mean free path λ, which isn't calculated. Correlations that make electrons heavier are left out."], "structure": {"cell": {"a": 3.193, "c": 9.645}, "sites": [["Ta", "2a", 0, 0, 0], ["W", "2a", 0, 0, 0.3279], ["Mo", "2a", 0, 0, 0.6693]], "relaxed_in": "r²SCAN", "starting_structure": "a calculated one from the Alexandria database"}, "values": {"plasma_frequency_eV": 6.62, "rms_fermi_velocity_1e5_m_per_s": 8.82, "resistivity_times_mean_free_path_1e-16_ohm_m2": 10.3, "lowest_plasma_frequency_eV": 6.01, "highest_plasma_frequency_eV": 6.9, "resistivity_times_mean_free_path_along_best_axis_1e-16_ohm_m2": 9.44, "resistivity_times_mean_free_path_along_worst_axis_1e-16_ohm_m2": 12.6}, "ground_state": {"method": "r²SCAN", "program": "dft", "energy_above_hull_meV_per_atom": 7, "magnetic_order": "none"}, "notes_on_the_results": {"notes": ["The plasma frequency is 6.90 eV in the ab plane and 6.01 along c, with a root mean square of 6.62. On their own k-mesh, these sums have 0.35 states per eV and atom at the Fermi level.", "The resistivity times λ is 9.44 × 10⁻¹⁶ Ω m² in the ab plane and 12.6 along c, with a harmonic mean of 10.3."]}, "run_times": {"this_property": ["r²SCAN single point with band energies, 3 runs (3 atoms, 864 k-points): from 9 s (bands at 153 k-points) to 18 s (bands at 320 k-points) on 4 vCPUs (AMD EPYC), summing to 39 s.", "BoltzTraP2, band interpolation and Boltzmann transport, 2 runs (3 atoms): 14 s (4 bands, 330 irreducible k-points) and 15 s (5 bands, 153 irreducible k-points) on 4 vCPUs (AMD EPYC).", "Together these used 4.5 vCPU-minutes."]}}